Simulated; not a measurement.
{"subject": "GaAs with Cr on 6.25% of the Ga sites (1.4×10²¹ cm⁻³)", "series": ["Dopants on 6.25% of the Ga sites of GaAs (1.4×10²¹ cm⁻³)", "Cr on Ga in GaAs"], "host": {"name": "GaAs", "space_group": "F-43m", "conventional_vectors_ang": {"a": [5.668, 0.0, 0.0], "b": [0.0, 5.668, 0.0], "c": [0.0, 0.0, 5.668]}, "about": "Its lattice was relaxed beforehand in our DFT code, with r²SCAN.", "conduction_edge_at": "Γ", "valence_edge_at": "Γ"}, "cell": {"about": "One neutral dopant in a periodic cell with the undoped lattice, so the dopants form an ordered array, all of them substitutional, with no pairs, clusters or compensating defects. It doesn't show whether so much can be dissolved, or how much of it would be active in a real sample. In particular, one neutral dopant can't form a negative DX centre by taking another's electron.", "formula": "Ga15As16Cr", "nearest_dopants_apart_ang": 9.8, "vectors_ang": [[-5.668, 5.668, 5.668], [5.668, -5.668, 5.668], [5.668, 5.668, -5.668]]}, "structure": {"method": "r²SCAN in VASP 6.6.1 (our patched build), on a k-mesh of 3×3×3, through Γ, with our own optimiser. PBEsol first relaxed 7 starts with no symmetry in a cell of 64 atoms: the dopant on its site, with its neighbours moved out or in, with a bond broken in either of two ways, and shaken. r²SCAN then relaxed the lowest few there, each with the symmetry that it nearly had, and the best once more with no symmetry and a bond stretched. That search was repeated in a cell of 32 atoms, where free electrons cost more, and its best form, if new, was tried too. The lowest, and up to five others that might be lower at this concentration, were then relaxed in this cell. A form with less symmetry is taken only if it's lower by about 0.03 eV. In r²SCAN, a dopant whose valence differs from the replaced atom's began with a moment, and unless one is given lost it, or was lower without it. A hybrid's own relaxation, which wasn't run, might trap a carrier that this leaves free.", "known_error": "The search can miss a lower form for a dopant with two or more spare electrons. ", "site": "Ga site, beside 4 As", "point_group": "-43m", "keeps_the_site's_symmetry": true, "dopant's_move_ang": 0.0, "bonds_ang": ["As 2.451", "As 2.451", "As 2.451", "As 2.451"], "moment_bohr_magnetons": 3.0, "the_replaced_atom's_bonds_ang": ["As 2.454", "As 2.454", "As 2.454", "As 2.454"], "atoms_near_the_dopant_ang": ["Cr 0.000 0.000 0.000", "As 1.415 -1.415 -1.415", "As -1.415 1.415 -1.415", "As -1.415 -1.415 1.415", "As 1.415 1.415 1.415", "Ga -0.005 -2.836 2.836", "Ga -0.005 2.836 -2.836", "Ga -2.836 -0.005 2.836", "Ga 2.836 2.836 0.005", "Ga 2.836 0.005 2.836", "Ga -2.836 2.836 -0.005", "Ga 0.005 2.836 2.836", "Ga 0.005 -2.836 -2.836", "Ga 2.836 -0.005 -2.836", "Ga 2.836 -2.836 -0.005", "Ga -2.836 0.005 -2.836", "Ga -2.836 -2.836 0.005"]}, "lattice_strain": {"method": "r²SCAN in VASP 6.6.1 (our patched build): the doped cell's stress, less the undoped cell's and corrected for the plane waves' cutoff and the forces left on its atoms, over the host's stiffness. This is the strain that would free the cell, to first order, averaged over the dopant's orientations. It includes the free carriers' own effect. The bands below are at the undoped lattice, and the gap's further change is the undoped host's under this strain, in r²SCAN.", "known_error": "Against measured lattices, for 17 dopants in Si, Ge, diamond, GaAs, GaSb and two oxides, the median error in the strain over the dopants' density was 0.25 Å³, or 9%, with every sign right, which passed our check. In those oxides, Nb's in SrTiO₃ was 1% too large, and Sn's in In₂O₃ 37% too small. It has no layered host.", "mean_linear_strain_percent": 0.056, "linear_strain_over_the_dopants'_density_ang3": 0.41, "gap's_further_change_eV": -0.013}, "bands": {"method": "Each method is a self-consistent run in VASP 6.6.1 (our patched build) on the structure above, with a Gaussian smearing of 0.08 eV and no spin–orbit coupling. Our own script unfolds its orbitals by projecting them on the host's Bloch states. A doped cell's band edge is where most of the weight of the host's edge state has gone, so the dopant's own states may lie in the gap beyond it. Where the dopant splits degenerate states, an edge or valley is the mean of those that fold onto one k-point of the cell. Changes are from the same cell with no dopant, and an edge's own shift is against the mean potential at the cores of the host's atoms beyond the dopant's neighbours. A share on an atom is that of the weight within all the atoms' spheres. Carriers count as free where over half of their orbital (or 35%, if that gives a whole number of them) lies on the host's few states nearest the edge, or nearly all on its nearest dozen, and the edge itself holds some. Two filled orbitals that share one such state evenly count as one. The plane waves reach 430 eV, with the PAW files As_GW, Cr_sv_GW and Ga_d_GW. The structure and its strain were calculated with Cr_pv. Levels are from the doped cell's valence edge, and their ranges are over the k-points that were run. The dopant's own are the states with over a quarter of their weight on it, within the energies that were looked at. For these levels, an edge that isn't well defined is taken as the undoped cell's, aligned by the potential at the cores, or, in a cell with no free carriers or partly filled band, as its lowest empty level, if that is higher.", "known_error": "Which of a dopant's carriers are bound, and its own levels, weren't checked against measurements, and one dopant in a cell can't be a mixture of charge states. Mo on 6.25% of In₂O₃'s In sites has no free electrons here in HSE06, though measured Mo-doped films have 2 to 5×10²⁰ cm⁻³. In our tests on F in ZnO and Al in Si, a cutoff of 620 eV with finer grids moved the meta-GGAs' change of gap, Fermi level and mass by at most 1%. For Al in 54 atoms of Si, a finer k-mesh moved HSE06's by 3%, 1% and under 1%. The array's shape matters. For 147 dopants in two shapes of cell, scaled to one concentration, r²SCAN's change of gap differed by a median of 0.012 eV (28% of it), and for one in ten by over 0.04 eV, or more than its own size. ", "HSE06, a screened hybrid": {"k_mesh": "2×2×2, shifted off Γ", "spin": "It was started with a moment, and the array's moments are all parallel. An edge's level is the two spins' mean.", "outcome": "The dopant mixes so strongly with the host's valence band that its holes are neither clearly free nor clearly bound, so they are given no number, Fermi level or mass.", "moment_bohr_magnetons": {"cell": 3.0, "in_the_dopant's_sphere": 3.19, "in_its_neighbours'": -0.44}, "undoped_gap_eV": 1.3, "conduction_edge": {"shift_eV": 0.155, "weight_kept_percent": 91, "on_the_dopant_percent": 0.3, "minority_spin_over_majority_eV": 0.018}, "valence_edge": {"note": "It isn't well defined, since the dopant spreads its weight over levels that lie well apart.", "split_in_the_majority_spin_between": [{"shift_eV": -0.479, "weight_percent": 47}, {"shift_eV": 0.986, "weight_percent": 47}]}, "next_valleys": [{"band": "conduction", "at": "L", "from_the_edge_when_undoped_eV": 0.414, "change_eV": -0.032}], "impurity_bands_in_the_gap": [{"spin": "majority", "range_at_its_few_k_points_eV": [0.25, 0.99], "on_the_dopant_percent": 47, "on_its_neighbours_percent": 22, "can_hold_electrons": 3}], "dopant's_own_levels": [{"shell": "d", "lies": "in the gap", "spin": "majority", "mean_eV": 0.25, "range_eV": [0.25, 0.25], "filled_percent": 100, "on_the_dopant_percent": 52}, {"shell": "d", "lies": "in the gap", "spin": "majority", "on_the_dopant_percent": 45}, {"shell": "d", "lies": "in the conduction band", "spin": "minority", "filled_percent": 0, "on_the_dopant_percent": 43}, {"shell": "d", "lies": "in the conduction band", "spin": "minority", "filled_percent": 0, "on_the_dopant_percent": 53}], "energies_looked_at_eV": [-1.3], "notes": ["Its k-mesh is too coarse to give a wide band's mean level or filling, and may part one such band into several entries."]}, "r²SCAN, a meta-GGA": {"k_mesh": "6×6×6, shifted off Γ", "spin": "It was started with a moment, and the array's moments are all parallel. An edge's level is the two spins' mean.", "outcome": "The dopant mixes so strongly with the host's valence band that its holes are neither clearly free nor clearly bound, so they are given no number, Fermi level or mass.", "moment_bohr_magnetons": {"cell": 3.0, "in_the_dopant's_sphere": 2.99, "in_its_neighbours'": -0.34}, "conduction_edge": {"shift_eV": 0.168, "weight_kept_percent": 90, "on_the_dopant_percent": 0.3, "minority_spin_over_majority_eV": 0.014}, "valence_edge": {"note": "It isn't well defined, since the dopant spreads its weight over levels that lie well apart.", "split_in_the_majority_spin_between": [{"shift_eV": -0.448, "weight_percent": 48}, {"shift_eV": 0.818, "weight_percent": 47}]}, "next_valleys": [{"band": "conduction", "at": "L", "from_the_edge_when_undoped_eV": 0.411, "change_eV": -0.041}], "impurity_bands_in_the_gap": [{"spin": "majority", "mean_eV": 0.42, "range_eV": [0.16, 0.82], "filled_percent": 33, "on_the_dopant_percent": 53, "on_its_neighbours_percent": 19, "can_hold_electrons": 3}], "dopant's_own_levels": [{"shell": "d", "lies": "in the gap", "spin": "majority", "mean_eV": 0.34, "range_eV": [0.16, 0.75], "filled_percent": 52, "on_the_dopant_percent": 56}, {"shell": "d", "lies": "in the gap", "spin": "majority", "mean_eV": 0.54, "range_eV": [0.37, 0.76], "filled_percent": 3, "on_the_dopant_percent": 48}, {"shell": "d", "lies": "in the conduction band", "spin": "minority", "mean_eV": 2.62, "range_eV": [1.61, 4.14], "filled_percent": 0, "on_the_dopant_percent": 40}], "energies_looked_at_eV": [-1.3, 4.1]}, "TASK, a meta-GGA made for band gaps": {"k_mesh": "6×6×6, shifted off Γ", "spin": "It was started with a moment, and the array's moments are all parallel. An edge's level is the two spins' mean.", "outcome": "The dopant mixes so strongly with the host's valence band that its holes are neither clearly free nor clearly bound, so they are given no number, Fermi level or mass.", "moment_bohr_magnetons": {"cell": 3.0, "in_the_dopant's_sphere": 3.25, "in_its_neighbours'": -0.48}, "conduction_edge": {"shift_eV": 0.178, "weight_kept_percent": 89, "on_the_dopant_percent": 0.2, "minority_spin_over_majority_eV": 0.021}, "valence_edge": {"note": "It isn't well defined, since the dopant spreads its weight over levels that lie well apart.", "split_in_the_majority_spin_between": [{"shift_eV": -0.488, "weight_percent": 44}, {"shift_eV": 0.84, "weight_percent": 51}]}, "next_valleys": [{"band": "conduction", "at": "L", "from_the_edge_when_undoped_eV": 0.34, "change_eV": -0.043}], "impurity_bands_in_the_gap": [{"spin": "majority", "mean_eV": 0.41, "range_eV": [0.13, 0.84], "filled_percent": 33, "on_the_dopant_percent": 51, "on_its_neighbours_percent": 21, "can_hold_electrons": 3}], "dopant's_own_levels": [{"shell": "d", "lies": "in the valence band", "spin": "majority", "mean_eV": -1.22, "range_eV": [-1.88], "filled_percent": 100, "on_the_dopant_percent": 39}, {"shell": "d", "lies": "in the gap", "spin": "majority", "mean_eV": 0.32, "range_eV": [0.13, 0.77], "filled_percent": 52, "on_the_dopant_percent": 54}, {"shell": "d", "lies": "in the gap", "spin": "majority", "mean_eV": 0.54, "range_eV": [0.33, 0.77], "filled_percent": 4, "on_the_dopant_percent": 46}, {"shell": "d", "lies": "in the conduction band", "spin": "minority", "mean_eV": 3.02, "range_eV": [2.6, 3.59], "filled_percent": 0, "on_the_dopant_percent": 34}, {"shell": "d", "lies": "in the conduction band", "spin": "minority", "mean_eV": 4.4, "range_eV": [3.86, 4.89], "filled_percent": 0, "on_the_dopant_percent": 43}], "energies_looked_at_eV": [-1.3, 4.8]}, "LAK, a meta-GGA made for gaps and bonding": {"k_mesh": "6×6×6, shifted off Γ", "spin": "It was started with a moment, and the array's moments are all parallel. An edge's level is the two spins' mean.", "outcome": "The dopant mixes so strongly with the host's valence band that its holes are neither clearly free nor clearly bound, so they are given no number, Fermi level or mass.", "moment_bohr_magnetons": {"cell": 3.0, "in_the_dopant's_sphere": 3.01, "in_its_neighbours'": -0.38}, "conduction_edge": {"shift_eV": 0.149, "weight_kept_percent": 90, "on_the_dopant_percent": 0.2, "minority_spin_over_majority_eV": 0.006}, "valence_edge": {"note": "It isn't well defined, since the dopant spreads its weight over levels that lie well apart.", "split_in_the_majority_spin_between": [{"shift_eV": -0.421, "weight_percent": 51}, {"shift_eV": 0.91, "weight_percent": 44}]}, "next_valleys": [{"band": "conduction", "at": "L", "from_the_edge_when_undoped_eV": 0.276, "change_eV": -0.038}], "impurity_bands_in_the_gap": [{"spin": "majority", "mean_eV": 0.54, "range_eV": [0.3, 0.91], "filled_percent": 33, "on_the_dopant_percent": 55, "on_its_neighbours_percent": 19, "can_hold_electrons": 3}], "dopant's_own_levels": [{"shell": "d", "lies": "in the gap", "spin": "majority", "mean_eV": 0.46, "range_eV": [0.3, 0.85], "filled_percent": 51, "on_the_dopant_percent": 58}, {"shell": "d", "lies": "in the gap", "spin": "majority", "mean_eV": 0.65, "range_eV": [0.49, 0.85], "filled_percent": 4, "on_the_dopant_percent": 51}, {"shell": "d", "lies": "in the conduction band", "spin": "minority", "mean_eV": 2.75, "range_eV": [1.91, 4.12], "filled_percent": 0, "on_the_dopant_percent": 43}], "energies_looked_at_eV": [-1.3, 4.4]}}, "run_times": ["PBEsol relaxation of a doped cell in VASP, 7 runs (64 atoms): 374 to 746 s each on 16 vCPUs (AMD EPYC, Intel Xeon).", "r²SCAN relaxation of a doped cell in VASP, 5 runs (32 to 64 atoms): 359 to 6,247 s each on 32 vCPUs (AMD EPYC).", "PBEsol relaxation of a doped cell in VASP, 7 runs (32 atoms): 172 to 417 s each on 8 vCPUs (AMD EPYC, Intel Xeon).", "r²SCAN relaxation of a doped cell in VASP, 3 runs (32 atoms): 751 to 1,660 s each on 16 vCPUs (AMD EPYC, Intel Xeon).", "r²SCAN stress of the doped cell in VASP (32 atoms): 2,248 s on 16 vCPUs (AMD EPYC).", "r²SCAN stress of the undoped cell in VASP (32 atoms): 564 s on 16 vCPUs (Intel Xeon).", "r²SCAN bands of the doped cell in VASP (32 atoms): 879 s on 32 vCPUs (AMD EPYC).", "r²SCAN bands of the undoped cell in VASP (32 atoms): 308 s on 32 vCPUs (Intel Xeon).", "TASK bands of the doped cell in VASP (32 atoms): 968 s on 32 vCPUs (AMD EPYC).", "TASK bands of the undoped cell in VASP (32 atoms): 875 s on 16 vCPUs (AMD EPYC).", "TASK bands of the undoped cell with carriers in a uniform background in VASP (32 atoms): 579 s on 16 vCPUs (AMD EPYC).", "LAK bands of the doped cell in VASP (32 atoms): 653 s on 32 vCPUs (Intel Xeon).", "LAK bands of the undoped cell in VASP (32 atoms): 438 s on 32 vCPUs (AMD EPYC).", "HSE06 bands of the doped cell in VASP (32 atoms): 5,026 s on 32 vCPUs (AMD EPYC).", "HSE06 bands of the undoped cell in VASP (32 atoms): 2,412 s on 32 vCPUs (AMD EPYC).", "HSE06 bands of the undoped cell with carriers in a uniform background in VASP (32 atoms): 1,642 s on 32 vCPUs (AMD EPYC)."]}